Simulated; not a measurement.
{"material": "Zr₅Si₃ on Ga₂AsSb(110)", "family": "semiconductors under one contact", "design": {"semiconductor": "Ga2AsSb", "face": "(110)", "contact": "Zr5Si3"}, "name": "Zr₅Si₃ on Ga₂AsSb(110)", "semiconductor": "Ga2AsSb", "semiconductor_face": "(110)", "contact": "Zr5Si3", "contact_structure": "Mn₅Si₃ type", "contact_space_group": "P6_3/mcm", "spin": "none, so any magnetic order is left out", "terminating_element": null, "segregated_element": null, "method": "Periodic cells of alternating semiconductor and contact, each with two interfaces and its own orientation of the contact, which takes the strain. The learned potential PET-MAD chose each cell's endings and arrangement. Our DFT code then relaxed all but the semiconductor's middle in r²SCAN (PAW, 480 eV). A barrier joins r²SCAN's Fermi level to the bulk's HSE06 band edges through the electrostatic potential in that middle, with spin–orbit coupling in the valence edge. It and the interface energy are means of the cell's two interfaces. The interface energy is against the bulk semiconductor and the strained contact, whose strain energy is the learned potential's, at the chemical potentials given, which are in the middle of any range that is left free, and against the pure element for any added atoms. That with no reservoir has each cell at the potentials that favour it least, of those that the two crystals allow with the difference between the two mixed elements held as given. A relaxation has settled once its forces are under 0.12 eV/Å and the next step promises under 0.03 eV, or once they are under 0.35 eV/Å and two steps have gained under 0.03 eV.", "check_against_measurements": {"summary": "The calculated electron barriers were compared with 84 published values, for cleanly laid metals and a few silicides on 16 semiconductors, and their difference between two semiconductors under one contact was 0.42 eV off (root mean square), or 0.38 eV without two partly finished cases. Diamond, SiC, GaN and ZnO were then set aside, as their barriers had been 0.6 to 1.2 eV off in separate checks of changing the contact, and on the other eleven it was 0.30 eV off, against 0.58 eV for predicting none, with barriers that were 0.16 eV too low on average, and nearly 0.4 eV on ZnS, ZnTe and CdTe. The difference between two contacts on one III–V crystal was worse than predicting none, and so was that between two nitrides or other such compounds on Si or Ge. On Ge, counting a later comparison, six of the seven contacts that were calculated under 0.35 eV measure 0.49 to 0.60. The ordered alloys, InAs, GaSb, AlSb, AlP, BP, BAs, BeTe, CdSe, the polar faces of CdS, compound contacts on any of these but Si and Ge, hole barriers, interface energies and the effect of changing the face are unchecked.", "properties": {"electron barrier": {"bar": "missed, with an error in a change of 0.42 eV, against a bar of 0.40 and 1.50 for predicting no change, once two partly finished cases are counted", "least_change_taken_as_resolved": "0.45 eV"}}, "failed": {"a barrier's change between two contacts on one III–V crystal": "an error in a change of 0.22 eV, against a bar of 0.40 and 0.17 for predicting no change", "a barrier's change between two nitrides or other such compounds on Si or Ge": "an error in a change of 0.36 eV, against a bar of 0.40 and 0.26 for predicting no change"}}, "notes": ["arsenic's chemical potential is against its layers as r²SCAN relaxed them, which lie much further apart than in grey arsenic", "every interface is clean and at 0 K; the search lets the outer 3 to 4 Å of each crystal mix, which for a reactive metal can take up most or all of the contact, as that may be only 11 Å thick", "the search is short and can miss the lowest arrangement, and the barriers have no image lowering or band bending", "the k-mesh is shifted to leave out the zone's centre, so states at a band's very edge aren't sampled; a negative barrier means that the Fermi level lies in the band, and its size is rough", "VASP supplied the band edges' small steps from the k-mesh to the true extrema, and the spin–orbit shift", "the two mixed elements' chemical potentials differ as the energies of formation of GaAs and GaSb do, or as nearly as the contact allows", "Ga₂AsSb is an ordered crystal, which stands for the alloy with equal parts", "a parent compound's calculated gap is 0.2 to 0.4 eV too narrow, so this crystal's is probably narrower than the real alloy's"], "caution": "Some of these results are doubtful; see the notes after them.", "electron_barrier_eV": 0.14, "hole_barrier_eV": 0.27, "hse06_band_gap_eV": 0.41, "interface_energy_J_per_m2": 0.17, "interface_energy_with_no_reservoir_J_per_m2": 0.82, "values_are": "means over the cells", "cells_without_a_result": 0, "barrier_standard_error_eV": 0.14, "barrier_standard_error_is": "from the 0.14 eV by which such a contact's cells usually scatter", "chemical_potentials_against_the_elements_eV": {"Ga": -0.2, "As": -0.63, "Sb": -0.2, "Zr": -0.7, "Si": -1.17}, "cells": [{"contact_face": "(10-10)", "contact_strains_percent": [6.0, 4.4], "area_angstrom2": 49.3, "formula": "As14Ga26Sb12Si8Zr19", "electron_barrier_eV": 0.14, "hole_barrier_eV": 0.27, "interface_energy_J_per_m2": 0.17, "rough_electron_barriers_at_the_semiconductors_upper_and_lower_faces_from_the_field_in_its_middle_eV": [0.04, 0.24], "k_mesh": [4, 4, 1], "largest_force_eV_per_angstrom": 0.118, "relaxation_settled": true, "thickest_mixed_layer_angstrom": 2.1, "contact_atoms": 27, "contact_atoms_over_3.6_angstrom_from_the_semiconductors": 12, "structure_from_the_learned_potential": {"lattice_angstrom": [[0.0, 5.905, 0.0], [-8.351, 0.0, 0.0], [2.653, -1.374, 37.319]], "species": ["Si", "Si", "Zr", "Zr", "As", "Ga", "Ga", "Zr", "Zr", "Zr", "As", "Ga", "As", "Sb", "Sb", "Ga", "As", "As", "Ga", "Ga", "Ga", "Ga", "Sb", "Sb", "As", "Ga", "As", "Ga", "Ga", "Sb", "Ga", "Sb", "As", "Ga", "As", "Ga", "Ga", "Sb", "Ga", "Sb", "As", "Ga", "As", "Ga", "Ga", "Sb", "Ga", "Sb", "As", "Ga", "Ga", "As", "Ga", "Ga", "Sb", "Ga", "Sb", "Ga", "As", "Zr", "Zr", "Zr", "Zr", "Si", "Si", "Zr", "Zr", "Zr", "Zr", "Zr", "Zr", "Si", "Si", "Si", "Si", "Zr", "Zr", "Zr", "Zr"], "cartesian_positions_angstrom": [[-1.756, 0.665, -16.367], [-3.54, 3.92, -16.301], [-0.727, 3.78, -16.302], [-4.567, 0.796, -16.26], [-6.821, 2.284, -16.071], [-6.869, 5.322, -15.734], [-2.628, 2.297, -14.546], [-5.45, 3.486, -14.102], [-8.282, 1.337, -14.027], [-2.457, 5.259, -13.95], [-8.14, 4.432, -13.664], [-5.026, 0.573, -13.593], [-3.395, 3.382, -12.331], [-6.502, 1.677, -11.676], [-1.742, 1.413, -11.51], [-4.034, 5.778, -11.338], [-0.008, 4.673, -9.554], [-4.136, 4.396, -9.309], [-6.359, 3.205, -9.412], [-1.894, 3.127, -9.273], [-8.336, 5.743, -7.332], [-4.2, 5.843, -7.278], [-6.296, 1.509, -7.362], [-2.06, 1.445, -7.28], [-4.176, 4.429, -5.22], [-6.264, 3.055, -5.22], [-8.351, 4.429, -5.22], [-2.088, 3.055, -5.22], [-4.176, 5.803, -3.132], [-6.264, 1.476, -3.132], [-8.351, 5.803, -3.132], [-2.088, 1.476, -3.132], [-4.176, 4.429, -1.044], [-6.264, 3.055, -1.044], [-8.351, 4.429, -1.044], [-2.088, 3.055, -1.044], [-4.176, 5.803, 1.044], [-6.264, 1.476, 1.044], [-8.351, 5.803, 1.044], [-2.088, 1.476, 1.044], [-4.176, 4.429, 3.132], [-6.264, 3.055, 3.132], [-8.351, 4.429, 3.132], [-2.088, 3.055, 3.132], [-4.176, 5.803, 5.22], [-6.264, 1.476, 5.22], [-8.351, 5.803, 5.22], [-2.088, 1.476, 5.22], [-4.192, 4.478, 7.189], [-6.233, 3.111, 7.206], [-2.118, 3.009, 7.367], [-8.322, 4.35, 7.478], [-4.723, 5.386, 9.444], [-2.803, 2.294, 9.588], [-5.664, 2.23, 9.727], [-8.232, 3.886, 10.041], [-2.063, 5.552, 10.168], [-1.48, 2.39, 11.761], [-6.711, 5.308, 11.736], [-4.09, 3.863, 11.9], [-4.112, 0.91, 11.974], [-7.128, 2.388, 12.388], [-0.928, 5.431, 12.819], [-5.101, 2.402, 14.218], [-3.212, 5.328, 14.256], [-2.208, 2.416, 14.316], [-6.081, 5.3, 14.32], [-7.346, 2.362, 15.858], [-1.028, 5.347, 15.963], [-4.176, 0.918, 16.53], [-4.174, 3.866, 16.533], [-1.639, 2.343, 16.932], [-6.712, 5.377, 16.92], [-5.878, 2.388, 18.288], [-2.503, 5.333, 18.341], [-8.355, 3.858, 18.695], [-8.353, 0.909, 18.796], [-3.136, 2.499, 19.359], [-5.235, 5.282, 19.325]]}, "structure_relaxed_in_r2scan": {"lattice_angstrom": [[0.0, 5.905, 0.0], [-8.351, 0.0, 0.0], [2.653, -1.375, 37.352]], "species": ["Si", "Si", "Zr", "Zr", "As", "Ga", "Ga", "Zr", "Zr", "Zr", "As", "Ga", "As", "Sb", "Sb", "Ga", "As", "As", "Ga", "Ga", "Ga", "Ga", "Sb", "Sb", "As", "Ga", "As", "Ga", "Ga", "Sb", "Ga", "Sb", "As", "Ga", "As", "Ga", "Ga", "Sb", "Ga", "Sb", "As", "Ga", "As", "Ga", "Ga", "Sb", "Ga", "Sb", "As", "Ga", "Ga", "As", "Ga", "Ga", "Sb", "Ga", "Sb", "Ga", "As", "Zr", "Zr", "Zr", "Zr", "Si", "Si", "Zr", "Zr", "Zr", "Zr", "Zr", "Zr", "Si", "Si", "Si", "Si", "Zr", "Zr", "Zr", "Zr"], "cartesian_positions_angstrom": [[-1.718, 0.693, -16.368], [-3.573, 3.924, -16.305], [-0.749, 3.827, -16.295], [-4.528, 0.827, -16.285], [-6.838, 2.293, -16.036], [-6.866, 5.38, -15.746], [-2.647, 2.314, -14.614], [-5.437, 3.478, -14.084], [-8.341, 1.423, -13.963], [-2.45, 5.275, -13.984], [-8.083, 4.538, -13.683], [-5.01, 0.568, -13.633], [-3.345, 3.352, -12.362], [-6.456, 1.753, -11.735], [-1.727, 1.313, -11.476], [-3.999, 5.674, -11.38], [-0.024, 4.664, -9.57], [-4.154, 4.384, -9.286], [-6.36, 3.194, -9.409], [-1.91, 3.106, -9.313], [-8.346, 5.733, -7.342], [-4.201, 5.848, -7.27], [-6.307, 1.5, -7.362], [-2.064, 1.45, -7.291], [-4.176, 4.429, -5.22], [-6.264, 3.055, -5.22], [-8.351, 4.429, -5.22], [-2.088, 3.055, -5.22], [-4.176, 5.803, -3.132], [-6.264, 1.476, -3.132], [-8.351, 5.803, -3.132], [-2.088, 1.476, -3.132], [-4.176, 4.429, -1.044], [-6.264, 3.055, -1.044], [-8.351, 4.429, -1.044], [-2.088, 3.055, -1.044], [-4.176, 5.803, 1.044], [-6.264, 1.476, 1.044], [-8.351, 5.803, 1.044], [-2.088, 1.476, 1.044], [-4.176, 4.429, 3.132], [-6.264, 3.055, 3.132], [-8.351, 4.429, 3.132], [-2.088, 3.055, 3.132], [-4.176, 5.803, 5.22], [-6.264, 1.476, 5.22], [-8.351, 5.803, 5.22], [-2.088, 1.476, 5.22], [-4.21, 4.442, 7.152], [-6.258, 3.088, 7.217], [-2.105, 3.001, 7.379], [-8.323, 4.368, 7.489], [-4.714, 5.326, 9.424], [-2.786, 2.358, 9.621], [-5.642, 2.239, 9.742], [-8.272, 3.859, 10.103], [-2.106, 5.551, 10.174], [-1.505, 2.397, 11.784], [-6.714, 5.361, 11.789], [-4.122, 3.9, 11.9], [-4.14, 0.944, 11.966], [-7.118, 2.414, 12.347], [-0.887, 5.413, 12.784], [-5.108, 2.412, 14.242], [-3.188, 5.369, 14.288], [-2.199, 2.447, 14.352], [-6.045, 5.33, 14.326], [-7.349, 2.386, 15.885], [-1.016, 5.374, 16.001], [-4.177, 0.94, 16.557], [-4.173, 3.884, 16.549], [-1.63, 2.346, 16.96], [-6.727, 5.373, 16.926], [-5.858, 2.403, 18.324], [-2.522, 5.376, 18.372], [-8.349, 3.87, 18.717], [-8.35, 0.922, 18.842], [-3.139, 2.486, 19.386], [-5.224, 5.324, 19.322]]}}], "notes_on_the_results": {"notes": ["at electron barriers under 0.19 eV the Fermi level is inside r²SCAN's own conduction band, whose electrons may hold the barrier up", "in its cell the two crystals have mixed, so the interface isn't abrupt: the barrier there is that of the mixed layer found, and not of the contact's own crystal and face, and the interface energy includes the heat of that reaction, as far as this thin cell and short search let it go", "the search could add or remove atoms at the chemical potentials given, as if from a reservoir, and the interface energy includes what that gained; had the two crystals been their only source, with pure elements left over or the alloy's proportions shifted, the same cells would give 0.82 J/m², or less if those elements reacted in turn"]}, "run_times": ["structure search with the learned potential PET-MAD (79 atoms): 490 s on 16 vCPUs (AMD EPYC).", "r²SCAN relaxation in our DFT code (79 atoms): 142 s on 16 vCPUs (AMD EPYC).", "r²SCAN single point in our DFT code (79 atoms): 265 s on 16 vCPUs (AMD EPYC)."]}